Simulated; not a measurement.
{"formula": "MgInSn", "space_group": "I4mm", "property": "electric field gradients and quadrupole couplings", "method": {"name": "r²SCAN", "program": "dft", "known_error": "In our tests on 74 crystals, 83 quadrupole couplings of various elements lay typically 10% from the measured ones, and within 25% four times in five, though small ones can be far off."}, "notes": ["The gradients are for atoms at rest. Vzz is the tensor's principal value of largest size. A coupling is the size of eQVzz/h, for the isotope's tabulated quadrupole moment Q (Stone, IAEA, INDC(NDS)-0833, 2021).", "Spin–orbit coupling is left out, which can move the gradients at and beside In and Sn. In our tests it moved some heavy elements' by next to nothing, and Bi's in Bi₂Se₃ by over half.", "The remaining notes are on the crystal's structure and ground state.", "r²SCAN puts grey tin, the reference for Sn, about 0.1 eV per atom too far below white tin, the metal (against the real difference in Mehl et al., arXiv:2010.07168). So a metal's formation energy can be about 0.1 eV too high for each Sn atom, as our fit to measured intermetallics also finds, with a wide scatter. That changes its energy above the hull only where elemental Sn is a competing phase."], "caution": "Some of these results are doubtful; see the notes after them.", "structure": {"cell": {"a": 3.364, "c": 12.985}, "sites": [["Mg", "2a", 0, 0, 0], ["In", "2a", 0, 0, 0.3388], ["Sn", "2a", 0, 0, 0.6586]], "relaxed_in": "r²SCAN", "starting_structure": "a calculated one from the Alexandria database"}, "values": {"sites": {"Mg": {"Vzz_1e21_V_per_m2": 0.13, "asymmetry": 0.0, "isotope": "25Mg", "quadrupole_coupling_size_MHz": 0.636, "highest_NQR_line_MHz": 0.191}, "In": {"Vzz_1e21_V_per_m2": -0.63, "asymmetry": 0.0, "Vzz_axis": "along c", "isotope": "115In", "quadrupole_coupling_size_MHz": 11.7, "highest_NQR_line_MHz": 1.95}, "Sn": {"Vzz_1e21_V_per_m2": -4.98, "asymmetry": 0.0}}}, "ground_state": {"method": "r²SCAN", "program": "dft", "energy_above_hull_meV_per_atom": 123, "magnetic_order": "none"}, "notes_on_the_results": {"notes": ["By Löwdin's projections, In's p orbital along the axis of Vzz holds 0.76 electrons, and the two across it 0.70 each on average. These counts move charge from anions to cations, so they compare only between sites with like neighbours, and to about 0.03 electron. In our tests an imbalance of under 0.2 electron followed the gradient poorly.", "At Mg and Sn, a coarser mesh of k-points may change the gradient by up to a quarter, or by 0.04 × 10²¹ V/m² where it is small.", "The remaining notes are on the crystal's structure and ground state.", "Another structure of this formula, one from Alexandria in space group P-62m, lies 57 meV per atom below the crystal."]}, "run_times": {"this_property": ["r²SCAN single point with electric field gradients (3 atoms, 13,824 k-points): 16 s on 16 vCPUs (AMD EPYC).", "r²SCAN single point with electric field gradients (3 atoms, 6,561 k-points): 21 s on 4 vCPUs (AMD EPYC).", "r²SCAN single point (3 atoms, 3,087 k-points): 20 s on 4 vCPUs (AMD EPYC).", "Together these used 7.0 vCPU-minutes."]}}